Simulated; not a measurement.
{"formula": "Y2Ge2O7", "space_group": "Fd-3m", "property": "infrared spectrum", "method": {"name": "r²SCAN, from the harmonic vibrations at Γ and the Born charges", "program": "dft", "known_error": "In our tests of r²SCAN on 200 measured infrared and Raman lines of 41 crystals, half of the frequencies were within 1.6% and nine in ten within 7%, soft ones worst, but no intensity was compared with a measurement."}, "notes": ["By symmetry, the optical modes are A1g + Eg + 4T2g, seen in Raman spectra alone; 7T1u, seen in infrared spectra alone; and 3A2u + 3Eu + 2T1g + 4T2u, seen in neither.", "Only a few kinds of bond are examined in naming a mode's motion, so it may also stretch others.", "The lines are at their harmonic, transverse frequencies. Stability away from Γ wasn't calculated. Intensities are areas, averaged over directions and for a mole of the formula as it's written. A relative one has the largest as 100, and is null where symmetry forbids the line. Only the main shares of the kinetic energy are given.", "The remaining notes are on the crystal's structure and ground state.", "The gap in r²SCAN is typically 20 to 30% too narrow, by our tests."], "values": {"infrared_active_lines": 7, "strongest_line_cm-1": 402, "its_intensity_km_per_mol": 5324, "total_intensity_km_per_mol": 9381, "highest_polar_longitudinal_frequency_cm-1": 711, "lines": [{"frequency_cm-1": 84, "symmetry": "T2u", "relative_intensity": null, "raman_active": false, "kinetic_energy": "Y 99%"}, {"frequency_cm-1": 134, "symmetry": "Eu", "relative_intensity": null, "raman_active": false, "kinetic_energy": "Y 78%, Ge 19%"}, {"frequency_cm-1": 146, "symmetry": "T1u", "relative_intensity": 7, "raman_active": false, "kinetic_energy": "Y 47%, Ge 43%"}, {"frequency_cm-1": 193, "symmetry": "T1u", "relative_intensity": 6, "raman_active": false, "kinetic_energy": "Y 80%"}, {"frequency_cm-1": 208, "symmetry": "T2u", "relative_intensity": null, "raman_active": false, "kinetic_energy": "Ge 89%"}, {"frequency_cm-1": 271, "symmetry": "T1u", "relative_intensity": 38, "raman_active": false, "kinetic_energy": "Ge 51%, O 42%"}, {"frequency_cm-1": 276, "symmetry": "Eu", "relative_intensity": null, "raman_active": false, "kinetic_energy": "O 47%, Ge 35%, Y 18%"}, {"frequency_cm-1": 285, "symmetry": "T1g", "relative_intensity": null, "raman_active": false, "kinetic_energy": "O 100%"}, {"frequency_cm-1": 314, "symmetry": "A2u", "relative_intensity": null, "raman_active": false, "kinetic_energy": "Ge 85%"}, {"frequency_cm-1": 331, "symmetry": "T2u", "relative_intensity": null, "raman_active": false, "kinetic_energy": "O 92%"}, {"frequency_cm-1": 350, "symmetry": "T2g", "relative_intensity": null, "raman_active": true, "kinetic_energy": "O 100%"}, {"frequency_cm-1": 391, "symmetry": "A2u", "relative_intensity": null, "raman_active": false, "kinetic_energy": "Y 93%"}, {"frequency_cm-1": 392, "symmetry": "Eg", "relative_intensity": null, "raman_active": true, "kinetic_energy": "O 100%"}, {"frequency_cm-1": 402, "symmetry": "T1u", "relative_intensity": 100, "raman_active": false, "kinetic_energy": "Ge 50%, O 41%", "motion": "stretches Ge–O"}, {"frequency_cm-1": 419, "symmetry": "T1u", "relative_intensity": 5, "raman_active": false, "kinetic_energy": "O 90%"}, {"frequency_cm-1": 462, "symmetry": "Eu", "relative_intensity": null, "raman_active": false, "kinetic_energy": "O 50%, Ge 46%", "motion": "stretches Ge–O"}, {"frequency_cm-1": 487, "symmetry": "T2g", "relative_intensity": null, "raman_active": true, "kinetic_energy": "O 100%"}, {"frequency_cm-1": 496, "symmetry": "T1u", "relative_intensity": 6, "raman_active": false, "kinetic_energy": "O 86%"}, {"frequency_cm-1": 504, "symmetry": "T1g", "relative_intensity": null, "raman_active": false, "kinetic_energy": "O 100%", "motion": "stretches Ge–O"}, {"frequency_cm-1": 563, "symmetry": "A2u", "relative_intensity": null, "raman_active": false, "kinetic_energy": "O 92%"}, {"frequency_cm-1": 565, "symmetry": "A1g", "relative_intensity": null, "raman_active": true, "kinetic_energy": "O 100%"}, {"frequency_cm-1": 608, "symmetry": "T2g", "relative_intensity": null, "raman_active": true, "kinetic_energy": "O 100%"}, {"frequency_cm-1": 611, "symmetry": "T1u", "relative_intensity": 15, "raman_active": false, "kinetic_energy": "O 95%", "motion": "stretches Ge–O"}, {"frequency_cm-1": 697, "symmetry": "T2u", "relative_intensity": null, "raman_active": false, "kinetic_energy": "O 97%", "motion": "stretches Ge–O"}, {"frequency_cm-1": 753, "symmetry": "T2g", "relative_intensity": null, "raman_active": true, "kinetic_energy": "O 100%", "motion": "stretches Ge–O"}]}, "structure": {"origin_choice": 2, "cell": {"a": 9.915}, "sites": [["Y", "16c", 0, 0, 0], ["Ge", "16d", 0.5, 0.5, 0.5], ["O", "8a", 0.125, 0.125, 0.125], ["O", "48f", 0.4236, 0.125, 0.125]], "relaxed_in": "r²SCAN", "starting_structure": "a calculated one from the Materials Project"}, "ground_state": {"method": "r²SCAN", "program": "dft", "energy_above_hull_meV_per_atom": 0, "magnetic_order": "none"}, "notes_on_the_results": {"notes": ["The Born charges, as means over directions and each element's atoms, are 3.86 for Y, 4.22 for Ge and −2.31 for O. A flat surface's strongest phonon polariton, at which the permittivity is −1, lies at 676 cm⁻¹."]}, "run_times": {"this_property": ["r²SCAN DFPT Γ-point phonons, permittivity and Born charges with their ground state (22 atoms, 4×4×4 k-mesh, further k-points of its own for the field's response): 7.3 min on 4 vCPUs (AMD EPYC 7R43)."]}}